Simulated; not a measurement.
{"material": "amorphous Ag₆Te₈₇Se₇", "nominal_atomic_percent": {"Ag": 6.0, "Se": 7.0, "Te": 87.0}, "how_its_cells_were_made": "The learned potential PET-MAD-S 1.6 cooled 6 melts of about 100 atoms (starting temperature 800 K) at 6.1 to 6.6 K/ps, under 1 GPa and with its pressure corrected to DFT's, to 45% of their starting temperature, and then to 300 K in a few ps. VASP, in r²SCAN+rVV10 without spin, then relaxed each glass's atoms and volume at 0 K. The melts were cooled under a load, which was chosen to bring six trial glasses near their measured densities. So fast a quench leaves more disorder than a real glass has, and the composition may really crystallise or unmix.", "cells": 6, "density": {"method": "The volume that VASP's r²SCAN+rVV10 gave after the learned potential's quench.", "known_error": "It was about 4% under the measured density in 32 chalcogenide glasses and films.", "g_per_cm3": 5.95}, "thermal_conductivity": {"method": "Calculated by the harmonic theory of Allen and Feldman, in r²SCAN+rVV10 without spin, by our plane-wave PAW DFT code. That relaxed each cell's atoms again at its volume, to 0.003 eV/Å, and found its force constants by perturbation theory, at 420 eV and Γ. They were interpolated to 4×4×4 wavevectors. The long-ranged forces of the Born charges are left out in every cell, where the filled and empty levels at that k-point, which may be a defect's, lie within 0.5 eV, and the levels there are smeared by 0.05 eV. A mode's diffusivity sums its couplings to the others by the heat flux, and we gave that sum's delta function a Gaussian's standard deviation of 0.25 to 0.26 meV, which is four spacings of the lower half of the modes. The modes have Bose–Einstein statistics, and the structure is frozen at every temperature. Anharmonicity, the long free paths of sound waves, any electrons' heat and a film's interfaces are left out.", "known_error": "It usually reads low, and it failed its check on changes. For about 35 chalcogenide glasses and films at room temperature, it gave a median of about 0.75 of the measured value, and 0.6 to 1.15 for eight in ten. Most bulk selenides read about 0.7, as did Ge₂Sb₂Te₅, the best-measured film, while one laboratory's films and two Te-rich glasses mostly read high. It followed the changes among bulk Ge–Ga–Se glasses, but among like tellurides it did worse than assuming none. Other temperatures are unchecked, and many such glasses soften or crystallise below 600 K.", "numerical_tests": "In tests on about ten chalcogenide cells, another k-point moved the value at 300 K by up to 4%, and the recommended 500 eV by about 1% at most. Leaving out the Born charges' forces lowered it by 2 to 6%. VASP's force constants, with our own sum, gave 7% more in one cell. Twice the atoms moved GeSe₂'s by −1 ± 3%.", "cautions": ["Some of these results are doubtful; see the notes after them."], "at_300_k_w_per_m_k": 0.154, "its_standard_error_over_the_cells": 0.004, "by_cell_at_300_k_w_per_m_k": {"1": 0.142, "2": 0.157, "3": 0.157, "4": 0.147, "5": 0.16, "6": 0.164}, "thermal_diffusivity_at_300_k_mm2_per_s": 0.131, "by_temperature_w_per_m_k": {"100 K": 0.146, "150 K": 0.151, "200 K": 0.153, "250 K": 0.154, "300 K": 0.154, "400 K": 0.155, "500 K": 0.155, "600 K": 0.155}, "notes_on_the_results": {"cautions": ["In cells 1, 2, 3 and 6, some interpolated modes away from Γ are imaginary, and are left out.", "In cell 6, halving or doubling the Gaussian changes the value at 300 K by 28%.", "In cell 6, halving or doubling the Gaussian changes the value at 100 K by 30%."]}}, "minimum_thermal_conductivity": {"method": "Cahill and Pohl's formula, for comparison, with the speeds of sound from Voigt's averages of VASP's r²SCAN+rVV10 elastic constants. For those a learned potential proposed how the ions follow a strain.", "known_error": "It reads high. For about 35 chalcogenides, the value at 300 K was a median 1.3 times the measured one, and 1.1 to 2.1 for eight in ten. Such cells' Young's moduli average about 14% under the measured ones, so the speeds are probably a little low.", "longitudinal_and_transverse_speeds_km_per_s": [2.25, 1.17], "at_300_k_w_per_m_k": 0.24, "at_high_temperature_w_per_m_k": 0.24}, "thermodynamics": {"method": "Our harmonic sums over the same r²SCAN+rVV10 modes of our DFT code, at constant volume.", "known_error": "They weren't checked against measurements. They leave out anharmonicity, expansion, the glass transition and the configurational entropy.", "heat_capacity_j_per_g_k": {"100 K": 0.174, "150 K": 0.189, "200 K": 0.195, "250 K": 0.197, "300 K": 0.199, "400 K": 0.2, "500 K": 0.201, "600 K": 0.202}, "vibrational_entropy_at_300_k_j_per_k_and_mole_of_atoms": 51.7, "zero_point_energy_mev_per_atom": 16.0}, "vibrations": {"method": "Our sums over the same harmonic r²SCAN+rVV10 modes and Allen–Feldman diffusivities of our DFT code, with the cells pooled. A participation ratio is 1 where all atoms share a mode's energy equally.", "known_error": "They weren't checked against measurements. In four cells of various glasses, VASP's wavenumbers agreed within about 5 cm⁻¹ (root mean square). So small a cell describes the lowest band poorly, and overstates a localised mode's participation ratio.", "columns": ["per cent of the modes", "their mean diffusivity in mm²/s", "per cent of the conductivity at 300 K", "their mean participation ratio at Γ"], "by_wavenumber_per_cm": {"0 to 20": [4.0, 0.484, 15.2, 0.47], "20 to 40": [14.4, 0.248, 27.9, 0.51], "40 to 60": [17.4, 0.179, 24.1, 0.49], "60 to 80": [15.7, 0.126, 15.3, 0.43], "80 to 100": [12.6, 0.086, 8.4, 0.32], "100 to 120": [9.8, 0.053, 4.0, 0.23], "120 to 140": [8.7, 0.039, 2.6, 0.19], "140 to 160": [9.3, 0.03, 2.1, 0.17], "160 to 180": [5.9, 0.012, 0.5, 0.09], "180 to 200": [1.1, 0.001, 0.0, 0.02], "200 to 220": [0.8, 0.0, 0.0, 0.02], "220 to 240": [0.2, 0.0, 0.0, 0.02], "240 to 260": [0.1, 0.0, 0.0, 0.02]}}, "run_times": ["r²SCAN+rVV10 relaxation, perturbation theory and Allen–Feldman sums in our DFT code, 6 runs (100 atoms): 4,273 to 6,482 s each on 16 vCPUs (AMD EPYC, Intel Xeon)."]}